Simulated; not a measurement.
{"formula": "MgIn2GeN4", "space_group": "I-42m", "property": "core-level shift in X-ray photoemission", "of": {"line": "In 3d", "reference": "indium, in space group 139"}, "method": {"name": "r²SCAN without spin–orbit coupling, with a core electron taken out of one atom in a supercell of 64 atoms, and the valence electrons relaxed (ΔSCF). Our own script subtracts the reference crystal's result", "program": "VASP 6.6.1, with our DFT code and pydefect 0.10.1 for a charged supercell's images", "known_error": "In our tests on 31 lines of mostly covalent crystals with a gap and no oxygen or halogen, it missed the measured shifts by 0.3 eV on average, usually too high, and by about 0.9 in diamond, AlN and ZnS, while in ionic oxides most shifts were about 1 eV too high."}, "notes": ["The hole leaves the supercell charged. The screening part includes a correction of +0.36 eV for its periodic images, with the electrons' permittivity of 6.0 to 6.2 that our DFT code gives in r²SCAN.", "Counted from the valence band's top, as the known error's measurements of such crystals are too, a shift tells as much of that top as of the atom's charge. Counted from the Fermi level, as most spectra are, the line would lie higher by up to that top's real distance from the conduction band. The top is r²SCAN's, whose error differs between kinds of state, so a small shift between two crystals with unlike tops may be the functional's.", "A positive shift is a higher binding energy than the reference's. The initial-state part is from the level's depth in the ground state, and the screening part is positive where the hole is screened less well than in the reference. Satellites, vibrations and surfaces are left out.", "The level's depth is from the crystal's own cell, and the screening part from two runs of the supercell with the same settings, with the hole and without. There the hole's atom is a species of its own, and the others may have softer PAW files.", "The reference was calculated at its measured structure.", "The remaining notes are on the crystal's structure and ground state.", "The gap in r²SCAN is typically 20 to 30% too narrow, by our tests."], "structure": {"cell": {"a": 4.838, "c": 9.295}, "sites": [["Mg", "2a", 0, 0, 0], ["In", "4d", 0, 0.5, 0.25], ["Ge", "2b", 0, 0, 0.5], ["N", "8i", 0.2295, 0.2295, 0.3891]], "relaxed_in": "r²SCAN", "starting_structure": "a calculated one from the Alexandria database"}, "values": {"binding_energy_from_the_valence_band_top_eV": 442.88, "binding_energy_shift_eV": -1.02, "initial_state_part_eV": -2.17, "screening_part_eV": 1.15, "counted_from": "the valence band's top", "reference_counted_from": "the Fermi level"}, "ground_state": {"method": "r²SCAN", "program": "our DFT code", "energy_above_hull_meV_per_atom": 40, "magnetic_order": "none"}, "run_times": {"this_property": ["Our DFT code, r²SCAN DFPT permittivity and Born charges with their ground state (8 atoms, 200 k-points, 8×8×8 k-mesh for the density and further k-points of its own for the field's response): 25 s on 16 vCPUs (AMD EPYC).", "pydefect, image-charge correction: 1 s on 4 vCPUs (Intel Xeon).", "Its runs, timed or not, include those on its reference."]}}